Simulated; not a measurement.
{"formula": "AuCrSe2", "space_group": "R-3m", "property": "Mössbauer parameters", "of": {"nucleus": "197Au"}, "method": {"name": "r²SCAN", "program": "dft", "known_error": "Those of linear gold(I) were 11 to 38% too small, and those of square-planar gold(III) up to 1.9 mm/s off, most of all where the measured one is near zero. These runs use the DFT code's usual PAW data, as the ground state did."}, "notes": ["The hyperfine field rests on the calculated magnetic order, leaves out its orbital and dipolar parts, which can be as large, and isn't given as a value. It has hardly been tested at this nucleus, and may be several times off.", "Spin–orbit coupling is left out, which can move the gradients at and beside Au. In our tests it moved some heavy elements' by next to nothing, and Bi's in Bi₂Se₃ by over half.", "The gradients are those of the magnetic state, whose order, uneven filling of the orbitals or slight distortion can give a site a gradient or an asymmetry that the structure's symmetry forbids.", "The remaining notes are on the crystal's structure and ground state.", "With spin–orbit coupling a gap in r²SCAN is usually too narrow, so it needn't be nearer the real one than the gap without.", "r²SCAN can choose the wrong magnetic order, or give one to a crystal that really has none."], "caution": "The crystal's structure or ground state is in some doubt; see the notes after the results.", "structure": {"cell": {"a": 3.727, "c": 22.434}, "sites": [["Au", "3a", 0, 0, 0], ["Cr", "3b", 0, 0, 0.5], ["Se", "6c", 0, 0, 0.1076]], "relaxed_in": "r²SCAN", "starting_structure": "a calculated one from the Alexandria database"}, "values": {"sites": {"Au": {"isomer_shift_mm_per_s": null, "quadrupole_splitting_mm_per_s": -4.41, "Vzz_1e21_V_per_m2": -41.6, "asymmetry": 0, "Vzz_axis": "along c (towards a neighbouring Se)", "contact_hyperfine_field_T": null}}}, "ground_state": {"method": "r²SCAN", "program": "dft", "energy_above_hull_meV_per_atom": 0, "magnetic_order": "antiferromagnetic"}, "notes_on_the_results": {"notes": ["The parameters are for atoms at rest. Velocities are for the γ ray of 77.3 keV. The splitting has the sign of eQVzz, for the ground level's tabulated quadrupole moment Q of +547 mb (Stone, IAEA, INDC(NDS)-0833, 2021).", "At Au the isomer shift comes out as +1.53 mm/s.", "At Au the calculation gives a contact hyperfine field of zero.", "By Löwdin's projections in the DFT code, Au's d orbitals hold 9.73 electrons, and dxy + dx²−y² − (dxz + dyz)/2 − dz² is +0.22, with z along the axis of Vzz. These counts move charge from anions to cations, so they compare only between sites with like neighbours, and to about 0.03 electron. A positive imbalance makes Vzz more positive, but uneven p orbitals, which aren't counted, often outweigh it.", "The isomer shift is against a source in Pt, from the density at the nucleus by a straight line that is fitted to the measured shifts of 12 sites. It misses those by nearly a fifth of their range, so the shift isn't given as a value.", "The remaining notes are on the crystal's structure and ground state.", "Without a U, the gap in r²SCAN of a compound with moments on an open d shell can be several times too narrow."]}, "run_times": {"this_property": ["r²SCAN single point with electric field gradients (8 atoms, 200 k-points, spin-polarised): 35 s on 4 vCPUs (Intel Xeon).", "r²SCAN single point (8 atoms, 200 k-points, spin-polarised): 21 s on 4 vCPUs (AMD EPYC).", "Together these used 3.7 vCPU-minutes."]}}